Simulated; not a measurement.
{"formula": "Cs2SeCl6", "space_group": "Fm-3m", "property": "electric field gradients and quadrupole couplings", "method": {"name": "r²SCAN+rVV10", "program": "dft", "known_error": "In our tests on 74 crystals, 83 quadrupole couplings of various elements lay typically 10% from the measured ones, and within 25% four times in five, though small ones can be far off."}, "notes": ["The gradients are for atoms at rest. Vzz is the tensor's principal value of largest size. A coupling is the size of eQVzz/h, for the isotope's tabulated quadrupole moment Q (Stone, IAEA, INDC(NDS)-0833, 2021).", "The remaining notes are on the crystal's structure and ground state.", "The gap of a halide in r²SCAN+rVV10 is typically 25 to 35% too narrow, by our tests."], "structure": {"cell": {"a": 10.204}, "sites": [["Cs", "8c", 0.25, 0.25, 0.25], ["Se", "4a", 0, 0, 0], ["Cl", "24e", 0.2373, 0, 0]], "relaxed_in": "r²SCAN+rVV10", "starting_structure": "a measured one from the Crystallography Open Database"}, "values": {"sites": {"Cs": {"Vzz_1e21_V_per_m2": 0.0}, "Se": {"Vzz_1e21_V_per_m2": 0.0}, "Cl": {"Vzz_1e21_V_per_m2": 21.4, "asymmetry": 0.0, "Vzz_axis": "along ⟨100⟩ (towards a neighbouring Se)", "isotope": "35Cl", "quadrupole_coupling_size_MHz": 42.4, "highest_NQR_line_MHz": 21.2}}}, "ground_state": {"method": "r²SCAN+rVV10", "program": "dft", "energy_above_hull_meV_per_atom": 0, "magnetic_order": "none"}, "notes_on_the_results": {"notes": ["Among the atoms of Cl, Vzz lies along 3 different directions.", "By Löwdin's projections, Cl's p orbital along the axis of Vzz holds 1.53 electrons, and the two across it 1.89 each on average. These counts move charge from anions to cations, so they compare only between sites with like neighbours, and to about 0.03 electron. In our tests such counts followed large changes of a gradient, but not always those of about 10%."]}, "run_times": {"this_property": ["r²SCAN+rVV10 single point with electric field gradients (9 atoms, 5×5×5 k-mesh): 6 s on 4 vCPUs (AMD EPYC).", "r²SCAN+rVV10 single point (9 atoms, 5×5×5 k-mesh): 9 s on 4 vCPUs (AMD EPYC).", "Together these used 60 vCPU-seconds."]}}